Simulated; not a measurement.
{"formula": "Rb3Pr3P4S16", "space_group": "P-1", "property": "point defect", "of": {"defect": "Rb on Pr's site", "site": ["Pr", "2i", 0.2571, 0.7193, 0.2644]}, "method": {"name": "HSE06 supercell at one k-point, with the atoms held where r²SCAN+rVV10 left them after a search in PBEsol, and corrected for its size", "program": "VASP 6.6.1, with our DFT code for the band gap and the permittivities, and pydefect 0.10.1 for the correction", "known_error": "This sort of defect wasn't checked systematically, but donors' levels deeper than 0.1 eV were 0.3 eV from measured ones on average, and anion vacancies' 0.5 eV; it binds localised holes less deeply than our study in r²SCAN, by up to 2 eV in the widest gaps."}, "notes": ["Charges from +2 to −2 were calculated, in a supercell of 104 atoms whose images lie 12.8 Å apart. There, at one mean-value k-point, away from Γ, VASP relaxed 16 defect structures with PBEsol, and then, with r²SCAN+rVV10, the best at each charge that the defect held. A relaxation stops, often at its first step in the second functional, once it is predicted to gain under 4 meV more in the first or 8 meV in the second, and that gain is counted. One that runs out of steps may have up to 50 meV left. The size correction (after Kumagai and Oba) uses a static permittivity of 6.2 to 9.6 by axis. Of three sites it is on the one that is lowest at a charge of −2, by 0.24 and 0.55 eV in PBEsol. Its other charges were started only there, and on another site its levels may differ.", "This Rb has no valence electron left to give once the defect's charge is −2, so at 0 the further holes are on the host's atoms. Only the nearest neighbours are listed, so longer bonds may be left out.", "The remaining notes are on the crystal's structure and ground state.", "Pr is calculated as trivalent, with its 4f electrons held in the core, so their moment and levels are left out. Its PAW file is pslibrary's, regenerated with an added f projector that was set by agreement with VASP.", "The gap in r²SCAN+rVV10 is usually too narrow, but the 4f levels that are left out, above all Pr's and Tb's, can really lie inside a wide gap, and make the real one narrower still."], "caution": "Some of these results are doubtful; see the notes after them.", "structure": {"cell": {"a": 9.267, "b": 10.505, "c": 14.499, "alpha": 83.52, "beta": 87.93, "gamma": 80.34}, "sites": [["Rb", "2i", 0.1105, 0.1901, 0.2537], ["Rb", "2i", 0.231, 0.4207, 0.6492], ["Rb", "2i", 0.2934, 0.9181, 0.923], ["Pr", "2i", 0.2462, 0.4685, 0.9978], ["Pr", "2i", 0.2571, 0.7193, 0.2644], ["Pr", "2i", 0.2681, 0.9836, 0.5254], ["P", "2i", 0.0329, 0.2791, 0.9021], ["P", "2i", 0.0528, 0.7465, 0.489], ["P", "2i", 0.4944, 0.4281, 0.1848], ["P", "2i", 0.4928, 0.0647, 0.6853], ["S", "2i", 0.0011, 0.6839, 0.9612], ["S", "2i", 0.0589, 0.9133, 0.3959], ["S", "2i", 0.0581, 0.876, 0.1244], ["S", "2i", 0.0752, 0.5581, 0.1751], ["S", "2i", 0.1279, 0.5891, 0.4228], ["S", "2i", 0.1569, 0.2522, 0.4667], ["S", "2i", 0.1799, 0.747, 0.6011], ["S", "2i", 0.252, 0.2593, 0.883], ["S", "2i", 0.2732, 0.0803, 0.7038], ["S", "2i", 0.2862, 0.6311, 0.8281], ["S", "2i", 0.3957, 0.9414, 0.1949], ["S", "2i", 0.3943, 0.2885, 0.1389], ["S", "2i", 0.43, 0.4662, 0.314], ["S", "2i", 0.4436, 0.6016, 0.0959], ["S", "2i", 0.4476, 0.1016, 0.3789], ["S", "2i", 0.4511, 0.7852, 0.4058]], "relaxed_in": "r²SCAN+rVV10", "starting_structure": "a measured one from the Crystallography Open Database"}, "values": {"host_band_gap_eV": 3.27, "stable_charges": [0, -1, -2], "transition_levels": [{"charges": "0/-1", "above_valence_band_eV": 0.7, "below_conduction_band_eV": 2.57}, {"charges": "-1/-2", "above_valence_band_eV": 0.81, "below_conduction_band_eV": 2.46}]}, "ground_state": {"method": "r²SCAN+rVV10", "program": "our DFT code", "energy_above_hull_meV_per_atom": 0, "magnetic_order_without_4f_moments": "none"}, "notes_on_the_results": {"notes": ["VASP then ran HSE06 on three of the defect's structures and on the perfect cell, with the atoms held. Those are the states that were stable in r²SCAN or might become so, and the hybrid hasn't tested any other charge. The valence-band top is the perfect cell's highest level, moved by r²SCAN's step from its k-point to the true top, and the gap of 3.3 eV is HSE06's by our DFT code. The 4f electrons of Pr are held in the core, so any band edge, level or trapping that they would bring is left out.", "As the Fermi level rises through the gap, the defect's charge goes from 0 to −1, then −2. (0/−1) lies 0.70 eV above the valence-band top and 2.57 eV below the conduction-band bottom. (−1/−2) lies 0.81 eV above the valence-band top and 2.46 eV below the conduction-band bottom. No positive state was found to be stable in the gap.", "Counting from the valence-band top, the study from r²SCAN+rVV10's energies, in the same gap, has (0/−1) unsettled at 0.31 eV; (−1/−2) at 1.27 eV. That study's energy at a charge of −1 isn't plain r²SCAN's, whose self-interaction tends to spread a carrier. The trapped hole's energy is taken from its orbital, as calculated in the same structure without that carrier.", "At a charge of −2, it has 8 S at 3.14 to 3.46 Å and 2 P at 3.83 Å, where Pr had 8 S at 2.87 to 3.24 Å and 2 P at 3.66 Å. At a charge of −1, with one unpaired electron and 84% of the atoms' spin on two S, it has 8 S at 3.17 to 3.48 Å and 2 P at 3.82 Å, where Pr had 8 S at 2.87 to 3.24 Å and 2 P at 3.66 Å. At a charge of 0, it has 8 S at 3.06 to 3.46 Å and 2 P at 3.59 to 3.66 Å, where Pr had 8 S at 2.87 to 3.24 Å and 2 P at 3.72 Å, and lies 0.7 Å off the site, and 9 S atoms have moved 0.6 to 0.8 Å off their sites, and two S have formed a bond of 2.09 Å.", "With self-interaction taken out, the study in r²SCAN traps a hole 1.27 eV from the valence-band top, at a charge of −1. Methods can differ by half an eV or more on such a carrier, even on one structure.", "The charge −1 is stable by only 0.06 eV, which is within this method's error, so it may not be stable at all. HSE06 often makes so wide a gap too narrow, by a few tenths of an eV or, in the widest, by over 2 eV, so levels may lie further from one edge or both than is given, and one just inside the true gap may be missed."]}, "run_times": {"this_property": ["Our DFT code, r²SCAN single point, 2 runs (52 atoms): 21 s (8 k-points) and 33 s (32 k-points) on 16 vCPUs (Intel Xeon).", "Our DFT code, r²SCAN single point with band energies, 4 runs (52 atoms): from 17 s (18 k-points, bands at 4 k-points) to 90 s (8 k-points, bands at 41 k-points) on 16 vCPUs (Intel Xeon), summing to 3.5 min.", "Our DFT code, HSE06 single point with band energies (52 atoms, 4 k-points, bands at 3 k-points): 13 min on 32 vCPUs (Intel Xeon).", "Our DFT code, r²SCAN DFPT Γ-point phonons, permittivity and Born charges with their ground state (52 atoms, 12 k-points, 16-point k-mesh for the field's response in a reduced basis): 2.4 h on 16 vCPUs (AMD EPYC).", "pydefect, finite-size charge corrections, 26 runs: 2 to 13 s each on 4 vCPUs, summing to 94 s.", "Its runs, timed or not, include those on the perfect crystal, and the semilocal search for the defect's structures."]}}